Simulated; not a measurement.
{"formula": "Cs2RbRuF6", "space_group": "Fm-3m", "property": "Bader charges", "method": {"name": "r²SCAN, with Bader's analysis of the density", "program": "our DFT code", "known_error": "In our tests on over 100 crystals, our DFT code's and VASP's mean charges of an element differed by 0.01 e in the median, and by about 0.3 e at most, in perchlorates, where our DFT code's match a calculation with all the electrons."}, "notes": ["A Bader charge is not an oxidation state: in a salt it's usually smaller, and in an alloy it also counts how the atoms share the space.", "Our own script averages the atoms' charges, and gives any maximum of the density on a bond between two like atoms of a non-metal or metalloid to those atoms.", "The remaining notes are on the crystal's structure and ground state.", "r²SCAN can choose the wrong magnetic order, or give one to a crystal that really has none."], "caution": "The crystal's structure or ground state is in some doubt; see the notes after the results.", "values": {"mean_charges_e": {"Cs": 0.93, "Rb": 0.9, "Ru": 1.78, "F": -0.76}, "mean_basin_volumes_Å3": {"Cs": 35.8, "Rb": 23.1, "Ru": 12.1, "F": 15.6}}, "structure": {"cell": {"a": 9.291}, "sites": [["Cs", "8c", 0.25, 0.25, 0.25], ["Rb", "4a", 0, 0, 0], ["Ru", "4b", 0.5, 0.5, 0.5], ["F", "24e", 0.2843, 0, 0]], "relaxed_in": "r²SCAN", "starting_structure": "a calculated one from the Materials Project"}, "ground_state": {"method": "r²SCAN", "program": "our DFT code", "energy_above_hull_meV_per_atom": 0, "magnetic_order": "ferromagnetic", "kind_of_order_is_decided_in_this_method": false}, "notes_on_the_results": {"notes": ["The remaining notes are on the crystal's structure and ground state.", "The magnetic order is undecided, since the lowest states are too close to rank with confidence.", "A distortion to a lower symmetry strains the crystal by up to 0.9% and shifts atoms by up to 0.02 Å, which is averaged out in the structure that is given.", "Without a U, the gap in r²SCAN of a compound with moments on an open d shell can be several times too narrow.", "The ground state leaves out spin–orbit coupling, which is strong on Ru, and can change or remove the moments, and with them the order and any gap."]}, "run_times": {"this_property": ["Our DFT code, r²SCAN single point with Bader charges (10 atoms, 200 k-points, spin-polarised): 34 s on 4 vCPUs (Intel Xeon)."]}}